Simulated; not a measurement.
{"formula": "SrLaAuTe2Se", "space_group": "Cmcm", "property": "refractive index and optical absorption", "method": {"name": "r²SCAN+rVV10 by independent particles, moved to HSE06's gap, without excitons, local fields, phonons or spin–orbit coupling", "program": "dft", "known_error": "In our tests on 54 crystals with direct gaps over 1.2 eV, it missed the refractive index measured below the gap by 3% on average, while Abbe numbers were about a quarter too high, and absorption near the edge was often only half the measured."}, "notes": ["The onsets share the error of HSE06's gap. In our tests on 150 semiconductors to which it gave 1 to 4 eV, HSE06 missed the measured gap by 0.3 eV on average, and was up to about 1 eV too narrow in ionic ones.", "The remaining notes are on the crystal's structure and ground state.", "Without spin–orbit coupling, a narrow gap in r²SCAN+rVV10 of a compound of Sb, Te, Hg or Tl can be too wide as well as too narrow.", "With spin–orbit coupling a gap in r²SCAN+rVV10 is usually too narrow, so it needn't be nearer the real one than the gap without."], "caution": "Some of these results are doubtful; see the notes after them.", "structure": {"cell": {"a": 4.422, "b": 14.616, "c": 11.108}, "sites": [["Sr", "4c", 0, 0.2649, 0.25], ["La", "4a", 0, 0, 0], ["Au", "4c", 0, 0.5269, 0.25], ["Te", "8f", 0, 0.3476, 0.5652], ["Se", "4c", 0, 0.9178, 0.25]], "relaxed_in": "r²SCAN+rVV10", "starting_structure": "a calculated one from the Open Quantum Materials Database"}, "values": {"refractive_index_at_long_wavelengths": 2.94, "electronic_permittivity": 8.64, "refractive_index_at_589_nm": 3.48, "refractive_index_at_589_nm_by_polarisation": {"along a": 3.5, "along b": 3.54, "along c": 3.4}, "birefringence_at_long_wavelengths": 0.096, "birefringence_at_589_nm": 0.139, "abbe_number": null, "onset_of_direct_absorption_at_1_per_μm_eV": 1.74, "onset_above_band_gap_eV": 0.24, "onset_of_direct_absorption_at_10_per_μm_eV": 2.49, "direct_absorption_at_589_nm_per_μm": 3.1, "efficiency_of_an_ideal_solar_cell_0.5_μm_thick_by_direct_absorption_percent": 25.2}, "ground_state": {"method": "r²SCAN+rVV10", "program": "dft", "energy_above_hull_meV_per_atom": 73, "magnetic_order": "none"}, "notes_on_the_results": {"notes": ["Every transition is moved up by 0.33 eV, which makes the least direct gap 1.50 eV, as in HSE06. That is also its band gap.", "The transition across r²SCAN+rVV10's least direct gap, at Γ, is allowed: its Kane energy 2|p|²/m is 1.16 eV, as a mean over polarisations (1.9 along a, 0.00 along b and 1.6 along c). That is summed over the 2 transitions within about 0.03 eV of the lowest.", "Some polarisation reaches 1 per μm at 1.72 eV, and at 2.12 eV all of them do, a spread of 0.40 eV. By axis, it is first reached at 2.12 eV along a, 1.72 eV along b and 1.92 eV along c.", "Up to 8 eV, the mean ε₂, smoothed, has a peak of 11 at 3.7 eV.", "Light of 589 nm lies above the direct gap, so the index there is the real part of a complex one, which we haven't tested and which can change fast with the wavelength. The mean index rises by 0.4144 from 656 to 486 nm, for an Abbe number of 6.0, which doesn't count, since the crystal absorbs at or near those wavelengths.", "Sunlight (AM1.5G) offers 29.0 mA/cm² above the band gap of 1.50 eV, of which a film 500 nm thick on a mirror, with no reflection at its front, absorbs 22.9. With only the radiative loss of a perfect absorber with that gap, a film's efficiency would be 25.2%.", "If p, d or f levels of Au and Te form a band edge, spin–orbit coupling mixes them, which can shrink the spread between polarisations. r²SCAN+rVV10 misplaces the f levels of La, so the transitions from or to them are unreliable.", "Spin–orbit coupling, which is left out, narrows the least direct gap by 0.16 eV, and may move the onsets by as much. The absorption at 589 nm could then be much stronger."]}, "run_times": {"this_property": ["HSE06 single point with band energies (12 atoms, 48 k-points, bands at 1 k-point): 46 s on 16 vCPUs (AMD EPYC).", "r²SCAN+rVV10 single point with independent-particle optics, 2 runs (12 atoms, 81 k-points): 55 s (1 k-point for the optics, 54 empty bands) and 17 min (98 empty bands) on 4 vCPUs (AMD EPYC).", "Together these used 83 vCPU-minutes."]}}